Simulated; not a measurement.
{"material": "amorphous Si₀.₉B₀.₁O₁.₉₅ on 3C-SiC", "family": "amorphous insulators on silicon, germanium and other cubic channels", "design": {"channel": "3C-SiC", "host": "Si", "guest": "B", "share": 0.1, "nitrogen": 0}, "what": "one cell of amorphous Si₀.₉B₀.₁O₁.₉₅", "formula": "B4O78Si36", "method": "Quenched from the melt with the learned potential PET-MAD, which also gave the vibrations, and relaxed with its cell in r²SCAN (our DFT code). The gap with vibrations is from one snapshot, so its difference from the gap at rest is noisy. A gap is at Γ. It passes over one filled level for every 20 anions, and up to as many empty ones that are spread over fewer than ten atoms. The optical permittivity is from r²SCAN in VASP.", "check_against_measurements": {"summary": "This method failed its check, against internal photoemission from one group on 12 channels and photoemission from seven groups on silicon. Between channels, a change in the insulator's conduction edge over the channel's valence edge was 0.68 eV off (root mean square), where 0.5 was allowed and predicting no change gives 0.70. A change of insulator was 0.69 eV off for electrons, against 0.64, and 0.87 for holes, against 0.92. Without silica, both were about twice as far off as predicting no change. Against internal photoemission, the conduction edges of insulators other than silica lay 0.5 eV too low on silicon, on average, and 0.5 eV too high on germanium. Barriers for holes were 0.7 eV too high on average, and Al₂O₃'s and HfO₂'s on silicon 0.9 to 2.3 eV too high. Nine of the alloy channels weren't compared, SiGe among them. The channel's gap, which the barrier for electrons subtracts, is unchecked, as are the density, the permittivity and the bonds.", "properties": {}}, "caveats": ["By our own rule, a cell is partly crystallised if its cations' strongest Bragg peak is over half a perfect crystal's. Glassy ones have 0.15 to 0.4 of it, and some lie between.", "The hybrid's gaps of these glasses can miss those of real films by about 2 eV either way. Silica's is 9.9 eV against a measured 8.9 (Afanas'ev and Stesmans, 2000)."], "quench_ps": 13.8, "partly_crystallised": false, "density_g_cm3": 2.286, "optical_permittivity_zz": 2.19, "gap_ev": {"r2scan": 5.842, "hse06": 6.987, "dielectric_dependent_pbe0": 9.94, "dielectric_dependent_pbe0_with_vibrations": 9.417}, "cations": {"B": {"anions_around": 3.25, "median_bond_angstrom": 1.379}, "Si": {"anions_around": 4.0, "median_bond_angstrom": 1.621}}, "largest_force_left_ev_angstrom": 0.033, "structure_from_learned_potential": {"lattice_angstrom": [[11.832, 0.0, 0.0], [0.0, 11.832, 0.0], [0.0, 0.0, 11.832]], "sites_fractional": [["O", 0.2968, 0.6936, 0.2319], ["O", 0.0406, 0.805, 0.4473], ["O", 0.4237, 0.0958, 0.327], ["O", 0.3117, 0.9355, 0.1931], ["O", 0.7515, 0.2255, 0.416], ["O", 0.539, 0.2364, 0.4679], ["O", 0.8569, 0.6796, 0.0144], ["Si", 0.3974, 0.2838, 0.8702], ["O", 0.5942, 0.8616, 0.4175], ["O", 0.9938, 0.0057, 0.4268], ["O", 0.7476, 0.4447, 0.4368], ["O", 0.6448, 0.0422, 0.4881], ["O", 0.4552, 0.3502, 0.7658], ["O", 0.4748, 0.7119, 0.8293], ["Si", 0.132, 0.406, 0.0657], ["O", 0.1115, 0.4046, 0.9292], ["Si", 0.5291, 0.6853, 0.7042], ["Si", 0.8675, 0.745, 0.898], ["O", 0.0143, 0.5302, 0.3413], ["O", 0.9908, 0.8037, 0.8903], ["O", 0.0518, 0.1326, 0.1174], ["Si", 0.1443, 0.4844, 0.5887], ["Si", 0.2646, 0.4016, 0.3718], ["Si", 0.7308, 0.3035, 0.7183], ["Si", 0.4188, 0.1978, 0.4205], ["O", 0.572, 0.4376, 0.1129], ["Si", 0.2845, 0.9431, 0.0565], ["O", 0.2663, 0.2697, 0.8377], ["O", 0.2449, 0.7218, 0.4258], ["Si", 0.9411, 0.0845, 0.0551], ["Si", 0.1588, 0.3535, 0.8095], ["Si", 0.822, 0.6848, 0.1438], ["O", 0.8635, 0.7876, 0.6577], ["O", 0.9856, 0.0129, 0.9481], ["O", 0.7342, 0.5797, 0.1641], ["O", 0.9227, 0.3311, 0.3358], ["B", 0.9895, 0.8945, 0.3915], ["O", 0.1876, 0.455, 0.7189], ["O", 0.5434, 0.5022, 0.9023], ["O", 0.6775, 0.0397, 0.9048], ["Si", 0.9804, 0.301, 0.6434], ["O", 0.0312, 0.4068, 0.5736], ["Si", 0.7959, 0.674, 0.6906], ["O", 0.4805, 0.1708, 0.8841], ["O", 0.7729, 0.4012, 0.0233], ["B", 0.6863, 0.9433, 0.4259], ["O", 0.938, 0.6546, 0.21], ["O", 0.6493, 0.2105, 0.0375], ["O", 0.7208, 0.9525, 0.7036], ["Si", 0.4305, 0.8368, 0.8667], ["Si", 0.0249, 0.4048, 0.2857], ["Si", 0.7655, 0.2707, 0.9914], ["B", 0.9344, 0.61, 0.3151], ["O", 0.2592, 0.9807, 0.4137], ["O", 0.2223, 0.1287, 0.2495], ["O", 0.3166, 0.4918, 0.2841], ["O", 0.6345, 0.6418, 0.4584], ["Si", 0.5384, 0.4578, 0.7718], ["O", 0.3084, 0.9783, 0.641], ["O", 0.1671, 0.8868, 0.0092], ["Si", 0.2279, 0.8944, 0.7131], ["Si", 0.6564, 0.1736, 0.4992], ["O", 0.7329, 0.362, 0.2345], ["O", 0.7623, 0.8359, 0.8882], ["O", 0.4022, 0.5641, 0.0784], ["O", 0.1315, 0.9491, 0.7942], ["Si", 0.0017, 0.0677, 0.5478], ["Si", 0.1414, 0.738, 0.5127], ["O", 0.5404, 0.9077, 0.8261], ["O", 0.4907, 0.7513, 0.5909], ["O", 0.8611, 0.3322, 0.7039], ["O", 0.8462, 0.6372, 0.3841], ["O", 0.7291, 0.9757, 0.3144], ["Si", 0.6108, 0.1547, 0.9179], ["O", 0.2425, 0.4497, 0.4987], ["Si", 0.3018, 0.5703, 0.1733], ["O", 0.134, 0.078, 0.5767], ["Si", 0.2599, 0.0484, 0.5352], ["O", 0.1445, 0.354, 0.3259], ["O", 0.194, 0.5225, 0.1025], ["Si", 0.6766, 0.9247, 0.8283], ["O", 0.3929, 0.8848, 0.9918], ["O", 0.8039, 0.5796, 0.5946], ["O", 0.9584, 0.1975, 0.5579], ["O", 0.065, 0.2741, 0.7487], ["O", 0.4067, 0.3563, 0.986], ["Si", 0.307, 0.0301, 0.2935], ["O", 0.4966, 0.5534, 0.6865], ["O", 0.6621, 0.4193, 0.7288], ["Si", 0.0709, 0.9124, 0.9114], ["O", 0.1718, 0.8093, 0.6247], ["Si", 0.5419, 0.7464, 0.4597], ["O", 0.2625, 0.0803, 0.0376], ["O", 0.7808, 0.8948, 0.4906], ["O", 0.3139, 0.8373, 0.7991], ["O", 0.2049, 0.292, 0.093], ["O", 0.8585, 0.0123, 0.1347], ["O", 0.0199, 0.4017, 0.1468], ["O", 0.1088, 0.6142, 0.5646], ["Si", 0.7883, 0.3411, 0.3576], ["Si", 0.1854, 0.1603, 0.1221], ["Si", 0.8204, 0.9213, 0.2332], ["Si", 0.7045, 0.4505, 0.1358], ["O", 0.8554, 0.6412, 0.8085], ["B", 0.3272, 0.7107, 0.3454], ["O", 0.7111, 0.2481, 0.8525], ["O", 0.9365, 0.8753, 0.2921], ["O", 0.9263, 0.996, 0.636], ["O", 0.6642, 0.7018, 0.7164], ["O", 0.7699, 0.8068, 0.1727], ["O", 0.3596, 0.3065, 0.3674], ["Si", 0.8199, 0.9107, 0.6176], ["Si", 0.4794, 0.4686, 0.0196], ["O", 0.3376, 0.1588, 0.524], ["O", 0.4384, 0.7133, 0.3744], ["Si", 0.7547, 0.5779, 0.4668], ["O", 0.684, 0.2124, 0.6312], ["O", 0.8758, 0.197, 0.0059]]}, "structure_after_r2scan": {"lattice_angstrom": [[11.774, -0.016, 0.284], [-0.016, 12.169, -0.19], [0.284, -0.19, 11.683]], "sites_fractional": [["O", 0.2874, 0.6755, 0.2435], ["O", 0.0423, 0.7934, 0.4389], ["O", 0.4207, 0.0963, 0.3215], ["O", 0.3054, 0.9341, 0.1917], ["O", 0.752, 0.2414, 0.43], ["O", 0.535, 0.2363, 0.4645], ["O", 0.8223, 0.6755, 0.0057], ["Si", 0.4097, 0.3021, 0.858], ["O", 0.5824, 0.8701, 0.4349], ["O", 0.0087, 0.9912, 0.4274], ["O", 0.7437, 0.4599, 0.4426], ["O", 0.6418, 0.0521, 0.4921], ["O", 0.483, 0.3661, 0.7609], ["O", 0.4765, 0.7056, 0.8248], ["Si", 0.1405, 0.3929, 0.0611], ["O", 0.1201, 0.3978, 0.9248], ["Si", 0.5403, 0.6872, 0.6976], ["Si", 0.8476, 0.7537, 0.9011], ["O", 0.0253, 0.5386, 0.3202], ["O", 0.972, 0.8094, 0.9089], ["O", 0.0436, 0.1302, 0.1313], ["Si", 0.1392, 0.4905, 0.5867], ["Si", 0.2659, 0.3978, 0.3688], ["Si", 0.7412, 0.2899, 0.7255], ["Si", 0.415, 0.1928, 0.423], ["O", 0.5704, 0.4365, 0.1155], ["Si", 0.272, 0.9362, 0.057], ["O", 0.2836, 0.2877, 0.8147], ["O", 0.254, 0.7225, 0.4408], ["Si", 0.9363, 0.0791, 0.0675], ["Si", 0.1687, 0.359, 0.797], ["Si", 0.815, 0.6764, 0.1418], ["O", 0.8721, 0.8183, 0.6599], ["O", 0.9865, 0.0179, 0.9524], ["O", 0.7352, 0.5698, 0.1729], ["O", 0.9185, 0.3493, 0.3377], ["B", 0.9947, 0.8835, 0.3903], ["O", 0.1849, 0.4654, 0.7148], ["O", 0.5642, 0.5122, 0.9068], ["O", 0.6448, 0.0357, 0.9227], ["Si", 0.9964, 0.2945, 0.6306], ["O", 0.0284, 0.4106, 0.5731], ["Si", 0.8001, 0.7064, 0.6783], ["O", 0.4804, 0.1873, 0.8775], ["O", 0.7749, 0.3892, 0.0307], ["B", 0.6781, 0.9477, 0.4354], ["O", 0.9418, 0.649, 0.1842], ["O", 0.6354, 0.2146, 0.0454], ["O", 0.7187, 0.9727, 0.7191], ["Si", 0.4209, 0.8257, 0.8586], ["Si", 0.0273, 0.4094, 0.2805], ["Si", 0.7604, 0.2611, 0.0027], ["B", 0.9427, 0.6109, 0.2923], ["O", 0.2601, 0.9792, 0.4135], ["O", 0.2194, 0.1259, 0.2506], ["O", 0.3328, 0.4755, 0.2782], ["O", 0.6394, 0.6553, 0.4429], ["Si", 0.5737, 0.4649, 0.775], ["O", 0.3094, 0.9613, 0.6401], ["O", 0.151, 0.8811, 0.0214], ["Si", 0.2238, 0.8825, 0.7135], ["Si", 0.6511, 0.1804, 0.5038], ["O", 0.7222, 0.3615, 0.2448], ["O", 0.7442, 0.8441, 0.8954], ["O", 0.4111, 0.5716, 0.0806], ["O", 0.1324, 0.9381, 0.8052], ["Si", 0.0116, 0.0681, 0.5417], ["Si", 0.1356, 0.7343, 0.5141], ["O", 0.5271, 0.9021, 0.8172], ["O", 0.4811, 0.7341, 0.5876], ["O", 0.8736, 0.2949, 0.6986], ["O", 0.8519, 0.6367, 0.3643], ["O", 0.724, 0.9688, 0.3205], ["Si", 0.6012, 0.1577, 0.9243], ["O", 0.2406, 0.4582, 0.4929], ["Si", 0.3074, 0.5585, 0.1767], ["O", 0.1363, 0.0617, 0.5905], ["Si", 0.2641, 0.0371, 0.5417], ["O", 0.1444, 0.3588, 0.3213], ["O", 0.2069, 0.5027, 0.104], ["Si", 0.6603, 0.9284, 0.8352], ["O", 0.3766, 0.8738, 0.985], ["O", 0.8102, 0.6134, 0.5799], ["O", 0.9948, 0.1999, 0.5305], ["O", 0.0843, 0.2756, 0.7313], ["O", 0.4094, 0.374, 0.9771], ["Si", 0.3038, 0.0306, 0.292], ["O", 0.5522, 0.5551, 0.6827], ["O", 0.6986, 0.4138, 0.7474], ["Si", 0.0617, 0.9091, 0.922], ["O", 0.1523, 0.809, 0.6275], ["Si", 0.5386, 0.7491, 0.4564], ["O", 0.2522, 0.068, 0.035], ["O", 0.7699, 0.9025, 0.5004], ["O", 0.3087, 0.8151, 0.7872], ["O", 0.2048, 0.2769, 0.0837], ["O", 0.8589, 0.9964, 0.1413], ["O", 0.0233, 0.3928, 0.1413], ["O", 0.0998, 0.6146, 0.5641], ["Si", 0.7831, 0.3527, 0.3656], ["Si", 0.1795, 0.1526, 0.1237], ["Si", 0.8186, 0.9095, 0.2403], ["Si", 0.7018, 0.4447, 0.1434], ["O", 0.8462, 0.6637, 0.7957], ["B", 0.3289, 0.7052, 0.35], ["O", 0.7173, 0.2337, 0.8594], ["O", 0.9337, 0.8664, 0.2964], ["O", 0.9122, 0.0274, 0.6299], ["O", 0.6668, 0.7405, 0.6988], ["O", 0.7675, 0.7952, 0.1849], ["O", 0.3477, 0.2957, 0.3792], ["Si", 0.8151, 0.9328, 0.623], ["Si", 0.4886, 0.4764, 0.0194], ["O", 0.3418, 0.1455, 0.5326], ["O", 0.4426, 0.7154, 0.3642], ["Si", 0.7575, 0.5921, 0.4562], ["O", 0.6699, 0.2167, 0.6397], ["O", 0.863, 0.1842, 0.027]]}, "run_times": ["r²SCAN and HSE06 on the channel's crystal in our DFT code (8 atoms): 9 s on 16 vCPUs (AMD EPYC).", "melt, quench and vibrations of the glass with PET-MAD, 6 runs (118 atoms): 2,269 to 2,342 s each on 4 vCPUs (AMD EPYC).", "r²SCAN relaxation of the glass in our DFT code, 6 runs (118 atoms): 123 to 298 s each on 16 vCPUs (AMD EPYC).", "levels of the glass in our DFT code, once with HSE06 and twice with dielectric-dependent PBE0, 6 runs (118 atoms): 240 to 403 s each on 16 vCPUs (AMD EPYC, Intel Xeon).", "melt and quench of the insulator on the channel with PET-MAD, 10 runs (253 atoms): 647 to 1,498 s each on 16 vCPUs (AMD EPYC, Intel Xeon).", "r²SCAN relaxation of the stack in our DFT code, 10 runs (253 atoms): 77 to 260 s each on 16 vCPUs (AMD EPYC, Intel Xeon)."]}